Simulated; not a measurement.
{"formula": "K4Na2BiAs", "space_group": "P-6m2", "property": "band gap", "method": {"name": "HSE06, without phonons or spin–orbit coupling, but for the values that name the coupling", "program": "dft", "known_error": "In our tests on 27 semiconductors to which it gave under 1 eV, HSE06 missed the measured gap by 0.2 eV on average."}, "notes": ["The change that spin–orbit coupling makes to the gap is from HSE06 made self-consistent with it.", "In our tests on 16 gaps under 4 eV, HSE06 with the coupling was 0.2 eV narrower than measured on average, and it can be 1 eV narrower in an ionic crystal."], "caution": "Some of these results are doubtful; see the notes after them.", "values": {"band_gap_eV": 0.45, "gap_type": "direct", "valence_top_at": "Γ", "conduction_bottom_at": "Γ", "least_direct_gap_eV": 0.45, "band_gap_with_spin_orbit_eV": 0.0}, "structure": {"cell": {"a": 5.498, "c": 10.743}, "sites": [["K", "2g", 0, 0, 0.3433], ["K", "2h", "1/3", "2/3", 0.1743], ["Na", "1e", "2/3", "1/3", 0], ["Na", "1f", "2/3", "1/3", 0.5], ["Bi", "1a", 0, 0, 0], ["As", "1d", "1/3", "2/3", 0.5]], "relaxed_in": "r²SCAN+rVV10", "starting_structure": "a calculated one from the Open Quantum Materials Database"}, "ground_state": {"method": "r²SCAN+rVV10", "program": "dft", "energy_above_hull_meV_per_atom": 13, "band_gap_eV": 0.37, "band_gap_with_spin_orbit_eV": 0.0, "magnetic_order": "none"}, "notes_on_the_results": {"notes": ["With the coupling, any gap is under 0.05 eV."]}, "run_times": {"this_property": ["HSE06 single point with band energies, 2 runs (8 atoms): 29 s (32 k-points, bands at 3 k-points) and 80 s (75 k-points, bands at 6 k-points) on 16 vCPUs (Intel Xeon).", "HSE06+SOC single point with band energies (8 atoms, 32 k-points, bands at 1 k-point): 2.0 min on 16 vCPUs (Intel Xeon).", "Together these used 61 vCPU-minutes."]}}